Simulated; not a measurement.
{"formula": "CdC2H3PO3·H2O", "space_group": "Pmn2_1", "property": "band gap under pressure", "method": {"name": "r²SCAN+rVV10, from cells of slightly less and more volume with the shape and atoms relaxed, at 0 K", "program": "dft", "known_error": "In our tests of r²SCAN on nine mostly stiff crystals without moments, the gap's dE/d ln V was on average 1.0 eV from the measured one and its dE/dP 7 meV per GPa, though a soft crystal's error per GPa can be many times that."}, "notes": ["Its molecules, chains or layers are only weakly bound to one another, so the modulus, and any slope per GPa, is rough.", "The remaining notes are on the crystal's structure and ground state.", "The gap in r²SCAN+rVV10 is typically 20 to 30% too narrow, by our tests."], "caution": "Some of these results are doubtful; see the notes after them.", "values": {"gap_slope_with_pressure_meV_per_GPa": null, "gap_slope_with_log_volume_eV": null, "least_direct_gap_slope_with_log_volume_eV": null, "hydrostatic_bulk_modulus_GPa": 18.1}, "structure": {"cell": {"a": 5.8, "b": 8.842, "c": 5.05}, "sites": [["Cd", "2a", 0, 0.039, 0], ["H", "2a", 0, 0.407, 0.2966], ["H", "2a", 0, 0.5965, 0.1406], ["H", "2a", 0, 0.5283, 0.7352], ["H", "4b", 0.1333, 0.2013, 0.5482], ["C", "2a", 0, 0.5289, 0.3195], ["C", "2a", 0, 0.5958, 0.5556], ["P", "2a", 0, 0.7972, 0.5768], ["O", "2a", 0, 0.2094, 0.6662], ["O", "2a", 0, 0.8567, 0.2966], ["O", "4b", 0.2129, 0.8517, 0.7371]], "relaxed_in": "r²SCAN+rVV10", "starting_structure": "a measured one from the Crystallography Open Database"}, "ground_state": {"method": "r²SCAN+rVV10", "program": "dft", "energy_above_hull_meV_per_atom": 140, "band_gap_eV": 4.52, "magnetic_order": "none"}, "notes_on_the_results": {"notes": ["With 2% less and more volume (steps of 0.02 in ln V), and the shape and atoms relaxed, the pressure changes by +0.42 and −0.30 GPa, which is a bulk modulus of 18.1 GPa. Each 1% of volume changes a by 0.23%, b by 0.63% and c by 0.14%.", "The r²SCAN+rVV10 gap changes by −42 meV when squeezed and by +12 meV when stretched. Those make no single slope. The squeezed side alone gives a dE/d ln V of 2.10 eV and the stretched side 0.61, and neither counts as a result.", "The least direct gap changes by −73 meV when squeezed and by +4 meV when stretched. Those make no single slope. The squeezed side alone gives a dE/d ln V of 3.63 eV and the stretched side 0.20, and neither counts as a result.", "The remaining notes are on the crystal's structure and ground state.", "The crystal's relaxation moved far from the starting structure.", "Its volume ends 10% smaller and its cell's b ends 10% shorter than in the measured structure from which it began. The calculation leaves out thermal and zero-point expansion."]}, "run_times": {"this_property": ["r²SCAN+rVV10 relaxation in a fixed cell, 8 runs (26 atoms, 150 k-points): from 16 s (1 step) to 48 s (8 steps) on 16 vCPUs (AMD EPYC), summing to 3.8 min.", "r²SCAN+rVV10 single point with band energies, 3 runs (26 atoms, 36 k-points, bands at 62 k-points): 13 to 15 s each on 16 vCPUs (AMD EPYC), summing to 42 s.", "Together these used 73 vCPU-minutes."]}}